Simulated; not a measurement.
{"formula": "La2PdZn3Ge4", "space_group": "P-4m2", "property": "electric field gradients and quadrupole couplings", "method": {"name": "r²SCAN", "program": "our DFT code", "known_error": "In our tests on 74 crystals, 83 quadrupole couplings of various elements lay typically 10% from the measured ones, and within 25% four times in five, though small ones can be far off."}, "notes": ["The gradients are for atoms at rest. Vzz is the tensor's principal value of largest size. A coupling is the size of eQVzz/h, for the isotope's tabulated quadrupole moment Q (Stone, IAEA, INDC(NDS)-0833, 2021). A site's number counts its element's sites in the structure's order.", "The gradient at Pd is what is left of large parts that cancel. In our repeats of gradients over 0.3 × 10²¹ V/m² that passed our other checks, our DFT code's and VASP's sizes differed by over a quarter at 3 of 36 sites of Pd and 12 of 55 of Pt."], "caution": "Some of these results are doubtful; see the notes after them.", "structure": {"cell": {"a": 4.345, "c": 10.381}, "sites": [["La", "2g", 0, 0.5, 0.2456], ["Pd", "1a", 0, 0, 0], ["Zn", "1b", 0.5, 0.5, 0], ["Zn", "2g", 0, 0.5, 0.6322], ["Ge", "1c", 0.5, 0.5, 0.5], ["Ge", "1d", 0, 0, 0.5], ["Ge", "2g", 0, 0.5, 0.8678]], "relaxed_in": "r²SCAN", "starting_structure": "a calculated one from the Alexandria database"}, "values": {"sites": {"La": {"Vzz_1e21_V_per_m2": -2.68, "asymmetry": 0.85, "Vzz_axis": "at right angles to c", "isotope": "139La", "quadrupole_coupling_size_MHz": 13.4, "highest_NQR_line_MHz": 2.64}, "Pd": {"Vzz_1e21_V_per_m2": -2.39, "asymmetry": 0.0, "isotope": "105Pd", "quadrupole_coupling_size_MHz": 38.2, "highest_NQR_line_MHz": 11.5}, "Zn1": {"Vzz_1e21_V_per_m2": -1.9, "asymmetry": 0.0, "isotope": "67Zn", "quadrupole_coupling_size_MHz": 5.59, "highest_NQR_line_MHz": 1.68}, "Zn2": {"Vzz_1e21_V_per_m2": -2.08, "asymmetry": 0.24, "isotope": "67Zn", "quadrupole_coupling_size_MHz": 6.14, "highest_NQR_line_MHz": 1.82}, "Ge1": {"Vzz_1e21_V_per_m2": -12.0, "asymmetry": 0.0, "isotope": "73Ge", "quadrupole_coupling_size_MHz": 56.9, "highest_NQR_line_MHz": 9.49}, "Ge2": {"Vzz_1e21_V_per_m2": -12.7, "asymmetry": 0.0, "isotope": "73Ge", "quadrupole_coupling_size_MHz": 60.4, "highest_NQR_line_MHz": 10.1}, "Ge3": {"Vzz_1e21_V_per_m2": -3.75, "asymmetry": 0.48, "isotope": "73Ge", "quadrupole_coupling_size_MHz": 17.8, "highest_NQR_line_MHz": 2.9}}}, "ground_state": {"method": "r²SCAN", "program": "our DFT code", "energy_above_hull_meV_per_atom": 31, "magnetic_order": "none"}, "notes_on_the_results": {"notes": ["At Pd, Zn1, Zn2, Ge1, Ge2 and Ge3, a coarser mesh of k-points may change the gradient by up to a quarter, or by 0.04 × 10²¹ V/m² where it is small.", "Where the asymmetry is near 1, Vzz's sign and axis say little."]}, "run_times": {"this_property": ["Our DFT code, r²SCAN single point with electric field gradients (10 atoms, 2,000 k-points): 34 s on 16 vCPUs (AMD EPYC).", "Our DFT code, r²SCAN single point with electric field gradients (10 atoms, 968 k-points): 52 s on 4 vCPUs (AMD EPYC).", "Together these used 13 vCPU-minutes."]}}